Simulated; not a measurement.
{"step": "SiI* + H* → HI* + Si*", "face": "Mo(110)", "about": "Part of a network of reactions for the thermal atomic layer deposition of Mo on itself. The slab was cut from the crystal at rev-vdW-DF2's lattice (a = 3.149 Å), and is 6.7 Å thick, with its lowest 50% of atoms held. In rev-vdW-DF2's tests of this slab with Cl, CO and an adatom, a finer k-mesh than the energies' moved an energy of adsorption by up to 0.03 eV (1.5%), a wider cell (where the site was the same) by 0.02 eV (0.8%), and more held layers by 0.02 eV (0.9%), where the percentages are of those energies' mean size. ", "method": "Plane-wave PAW DFT in our DFT code. rev-vdW-DF2 made the structures and vibrations, from starts that learned potentials proposed, and r²SCAN+rVV10, optB88-vdW and RPBE are single points on those structures. optB88-vdW is close kin to rev-vdW-DF2, so their agreement shows little, and RPBE has no dispersion, so it binds large fragments too weakly. A star marks what is adsorbed. Each fragment is alone in its cell on a clean face, where a film that grows is crowded and rough. Energies are electronic, with no zero-point energy unless they say so. The slab is Mo64, with its lowest 32 atoms held, in a cell of 1.12 nm² by 25 Å, with a dipole correction. Its k-mesh is 2×2 shifted for structures and 3×3 for energies, which are extrapolated from a Gaussian smearing of 0.2 eV. Each energy had a search for lower electronic states. rev-vdW-DF2's also tested for a magnet, and the other methods have spin only where it found one. Reactants and products are each at their lowest found, and apart, from runs that aren't among those timed here.", "search": "The learned potential PET-MAD began 36 scans and 80 guesses with the bonds half made, and refined the lowest, which it also tried at 24 other places. Another learned potential climbed from 32 copies of the lowest tops.", "known_errors": ["Against 9 binding energies of H, O and small molecules on Ru, Rh and Ir, derived from measurements, the mean absolute error was 0.33 eV (29% of the mean size) in rev-vdW-DF2, 0.49 (43%) in r²SCAN+rVV10, 0.33 (29%) in optB88-vdW and 0.29 (25%) in RPBE. In rev-vdW-DF2, all of them were too strong. RPBE's error is mostly that of NH₃ and two alkanes, which it binds too weakly or not at all. In rev-vdW-DF2, 7 differences between them of over 0.2 eV (0.61 on average) were 25% off, and 100% had the right sign. So rev-vdW-DF2 missed our pass mark (0.2 eV and 25%, with differences under 50% off and 85% right in sign). Trends between faces are barely tested. No measured case had a halogen, a precursor or a large ligand, or was on Mo or a compound.", "A random 162 steps were searched again on PET-MAD alone, about three times as hard and from another seed. In rev-vdW-DF2 its top was over 0.1 eV lower (about 14% of a typical barrier) in 24, and that much higher in 11. Only 10 of the lower ones were converged saddles that lead to the products, and those were at most 0.5 eV lower.", "As a test of the program alone, VASP made r²SCAN+rVV10 single points on the same structures for 1099 steps of smaller fragments without spin. Its barriers differed from our DFT code's by a mean 0.004 eV (0.6% of their mean size), and by at most 0.03."], "outcome": "Its barrier is unknown, which doesn't show that the step is slow. DFT converged no saddle on the lowest proposed path, and gave no sound estimate of its top.", "reaction_energy_eV": {"rev-vdW-DF2": 1.15, "r²SCAN+rVV10": 1.29, "optB88-vdW": 1.18, "RPBE": 1.46, "range": "0.31 eV, 24% of their mean size (0.14 eV without RPBE)", "signs": "agree"}, "run_times": ["a search for a fragment's poses with the learned potential PET-MAD (66 atoms): 95 s on 16 vCPUs (Intel Xeon).", "a search for a step's saddles with the learned potential PET-MAD (67 atoms): 524 s on 16 vCPUs (AMD EPYC).", "rev-vdW-DF2 search for a saddle and its ends in our DFT code, with the learned potential PET-MAD choosing the steps (67 atoms): 3,858 s on 16 vCPUs (AMD EPYC).", "rev-vdW-DF2 relaxation of a slab in our DFT code (64 atoms): 29 s on 16 vCPUs (AMD EPYC).", "rev-vdW-DF2 single point on a slab in our DFT code, with a search for lower electronic states, 2 runs (64 atoms): 20 to 281 s each on 16 vCPUs (AMD EPYC).", "r²SCAN+rVV10 single point on a slab in our DFT code, with a search for lower electronic states (64 atoms): 166 s on 16 vCPUs (AMD EPYC).", "optB88-vdW single point on a slab in our DFT code, with a search for lower electronic states (64 atoms): 41 s on 16 vCPUs (AMD EPYC).", "RPBE single point on a slab in our DFT code, with a search for lower electronic states (64 atoms): 45 s on 16 vCPUs (AMD EPYC).", "searches for saddles and their ends with a learned potential, and not DFT (67 atoms): 12 s on one shared H100.", "rev-vdW-DF2 relaxation of a held top in our DFT code, with the learned potential PET-MAD choosing the steps (67 atoms): 765 s on 16 vCPUs (Intel Xeon)."]}